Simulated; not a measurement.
{"material": "amorphous SiO₂/largely crystalline HfO₂ with an oxide layer of 75% P and 25% Dy", "family": "dipole layers between amorphous silica and largely crystalline hafnia", "design": {"dopant": "Dy", "codopant": "P", "share": 75}, "added_cations_1e14_per_cm2": {"Dy": 1.81, "P": 5.44}, "method": "Learned potentials made this structure. NEP89 quenched the two films, and PET-MAD relaxed them, and then, with every mass set to 25 u, melted the middle of the stack at 5000 K, held it at 3200 K for 4.5 ps, cooled it to 1400 K in 9 ps and then to 100 K, and relaxed it. r²SCAN in our DFT code at 500 eV (PAW, Γ point, dipole correction) then relaxed it for up to 12 steps, towards 0.12 eV/Å. Atoms tagged 0 stayed where the potentials put them, and those tagged 2 moved as one body. The undoped stacks' and crystalline oxides' values were calculated beforehand in our DFT code, with the same PAW files. A threshold shift is the vacuum step of a blank, which is the same stack with a layer of HfO₂, less this stack's. The learned potential is poor for open 4f shells, so it melted Y in place of Dy, and only the DFT relaxation tells the two apart. There Dy is trivalent, with its 4f electrons held in the core, so their levels are left out of the gap. In trials with P alone, no chain of bonds joined the silica to the hafnia in 3 of 16 cells. The shift of such a cell is that of two separate faces with the oxide between them, and not of a bonded gate stack.", "check_against_measurements": "This method missed its check: for six elements, differences between mean shifts were 0.32 V off, where 0.25 was allowed and predicting no change gives 0.44. That supports a large change's direction, and not its size. The other quantities are unchecked. Measured with Dy alone, in other stacks: about −0.25 V from a 1 nm cap, of which an unknown share reached the interface (Van Elshocht et al., Journal of Vacuum Science and Technology B 27, 209, 2009). No measured shift was compared for P.", "limits": "There is no silicon channel, gate metal or fixed charge, and the layer was put at the interface by hand. The potentials have no explicit long-range electrostatics. PET-MAD's energies favour large dipoles more than r²SCAN's do, so it probably exaggerates differences between layers. The slab's free faces can set its gap. The melt's height is fixed by an assumed volume for each oxide, which the added thickness mostly repeats.", "note": "This is one small glass. Its step scatters from glass to glass by 0.6 to 1.2 V, depending on the layer, so only the mean of many is a prediction. A state's shares are as our DFT code divides it among the atoms, and another division would give other shares.", "caution": "Some of these results are doubtful; see the notes after them.", "zero_of_the_shifts": "The blank only adds HfO₂ to HfO₂, which should shift nothing, yet its vacuum step lies 0.26 ± 0.05 V from that of the stack with no layer, for an unknown cause. So the zero of these shifts is unsure by about that much, and those from the blank were mostly more negative than the measured ones.", "threshold_shift_of_all_cells_V": {"mean": -0.463, "standard_error": 0.103, "cells": 126, "mean_from_the_stack_with_no_layer": -0.189}, "r2SCAN": {"vacuum_step_hafnia_less_silica_eV": 0.664, "slab_gap_eV": 3.042, "highest_filled_state_shares": {"O": 0.96, "Si": 0.0, "Hf": 0.04, "Dy": 0.0, "P": 0.0}, "lowest_empty_state_shares": {"O": 0.66, "Si": 0.34, "Hf": 0.0, "Dy": 0.0, "P": 0.0}, "threshold_shift_V": -2.525, "largest_force_left_eV_per_angstrom": 0.063, "dopants": {"Dy": {"effective_coordination_number": 5.97, "oxygen_bond_angstrom": 2.298, "share_of_its_oxygens_on_Si": 0.08, "share_of_its_oxygens_on_Hf": 0.33}, "P": {"effective_coordination_number": 3.87, "oxygen_bond_angstrom": 1.533, "share_of_its_oxygens_on_Si": 0.04, "share_of_its_oxygens_on_Hf": 0.57}}, "Si_O_Si_bridges": 46, "oxygens_on_one_Si": 3, "O_O_bonds": 0}, "structure_from_the_learned_potentials": {"cell_angstrom": [10.5, 10.5, 30.0], "elements": "O O O O Si O Si O O O O O Si O O Si Si Si O Si Si O O O Si O Si O O Si O O O Si O O O O O Si Si O O Si O O O O O Si Si O O O O O O Si Si O Si O O O Si Si O O Si O O Si O Hf Hf O O O O O O O O O O O O Hf O O Hf Hf O O O Hf Hf O O Hf O Hf Hf O Hf Hf Hf Hf O O Hf O Hf O O O O O O O O O O Hf O O O O Hf Hf Hf Hf O O O O Hf O Hf O O Hf O O O Dy O P O O P O O O O O O O O O P O O P P P Dy O O O", "tags": "01001111001000010100011011110001001000001110110010001011111100011010110121211222221112211222122211121112112111222212111121112122211212222221211111111111111111111111111111", "positions_angstrom": [[7.958, 3.794, 7.652], [6.218, 8.513, 9.996], [5.118, 6.359, 5.352], [9.864, 5.05, 6.102], [2.816, 9.849, 9.517], [0.712, 2.946, 9.721], [3.401, 3.895, 11.143], [6.221, 10.065, 12.004], [9.252, 0.925, 7.804], [0.346, 1.408, 5.671], [4.812, 3.215, 11.544], [6.62, 9.999, 7.666], [1.799, 3.466, 8.615], [5.679, 4.941, 7.441], [5.818, 0.955, 5.493], [1.352, 8.237, 11.528], [1.825, 1.175, 6.348], [5.992, 8.47, 11.655], [1.164, 7.209, 6.559], [4.845, 2.131, 6.044], [5.746, 4.946, 5.808], [6.54, 3.436, 9.672], [7.116, 2.187, 11.927], [1.703, 10.051, 6.354], [1.381, 1.907, 10.781], [3.494, 5.384, 11.73], [7.876, 6.18, 11.86], [6.845, 4.941, 11.699], [5.318, 7.782, 7.682], [0.31, 5.913, 7.133], [3.46, 8.271, 6.007], [2.36, 2.782, 11.722], [8.858, 8.914, 8.833], [5.643, 9.071, 8.615], [2.6, 9.063, 10.885], [2.117, 8.838, 8.433], [7.311, 4.863, 5.344], [4.976, 3.59, 5.292], [1.847, 2.175, 7.636], [2.095, 8.552, 6.834], [9.558, 7.446, 9.488], [0.241, 9.149, 12.244], [7.818, 0.532, 10.075], [9.296, 1.217, 6.174], [0.696, 5.108, 12.571], [3.138, 3.863, 9.483], [4.357, 10.012, 8.933], [9.771, 6.56, 8.159], [8.571, 6.592, 10.435], [6.4, 3.652, 8.125], [5.002, 7.804, 6.082], [8.697, 2.614, 5.598], [0.451, 7.644, 10.274], [8.28, 0.032, 5.625], [8.657, 0.176, 12.649], [0.391, 0.346, 14.192], [3.95, 6.288, 14.307], [8.391, 10.418, 8.744], [7.433, 0.619, 11.715], [2.116, 7.357, 12.61], [6.719, 10.214, 6.029], [3.318, 1.574, 5.77], [5.481, 2.404, 7.554], [0.26, 1.189, 11.647], [10.278, 0.098, 12.743], [8.514, 4.124, 6.156], [2.206, 0.808, 9.848], [6.064, 8.851, 5.404], [6.356, 3.467, 11.266], [7.177, 7.572, 12.29], [1.253, 4.799, 7.866], [3.579, 6.647, 12.801], [6.205, 2.473, 22.884], [0.821, 0.784, 19.444], [7.67, 2.471, 24.277], [10.336, 0.499, 17.134], [2.413, 5.312, 18.659], [0.952, 5.974, 22.887], [0.952, 9.478, 22.884], [0.955, 2.476, 22.894], [8.928, 9.486, 22.686], [3.716, 7.727, 24.643], [10.118, 0.633, 21.084], [4.067, 3.474, 16.411], [2.183, 4.215, 20.917], [6.522, 4.219, 24.706], [3.679, 9.488, 22.688], [3.476, 9.386, 20.567], [4.888, 0.968, 20.869], [3.714, 4.225, 24.654], [5.092, 7.722, 23.178], [7.674, 5.97, 24.276], [6.006, 4.868, 17.118], [1.277, 7.726, 24.696], [8.93, 2.474, 22.695], [5.086, 0.724, 23.176], [8.584, 2.53, 20.586], [7.52, 4.374, 20.801], [2.398, 7.74, 20.551], [10.336, 0.726, 23.179], [7.592, 0.583, 20.518], [5.82, 7.759, 19.138], [8.793, 9.41, 20.686], [6.527, 7.721, 24.702], [3.342, 2.477, 20.615], [1.368, 0.726, 15.839], [7.674, 9.475, 24.273], [6.121, 0.868, 19.074], [2.298, 0.604, 20.834], [4.903, 7.821, 21.035], [2.424, 5.974, 24.273], [6.202, 9.473, 22.888], [2.423, 2.475, 24.281], [8.962, 4.225, 24.65], [10.03, 4.268, 21.0], [1.27, 0.723, 24.705], [4.508, 2.609, 18.782], [5.084, 9.592, 19.134], [4.859, 5.99, 19.202], [7.155, 2.618, 19.062], [8.961, 0.723, 24.651], [9.925, 9.615, 18.977], [1.937, 2.408, 19.115], [8.886, 6.024, 20.474], [6.519, 0.724, 24.702], [5.474, 1.32, 17.069], [3.712, 0.726, 24.65], [1.274, 4.227, 24.708], [10.339, 7.726, 23.174], [6.054, 4.276, 19.399], [3.23, 5.94, 20.459], [10.338, 4.223, 23.182], [9.922, 7.722, 21.115], [8.929, 5.976, 22.69], [8.966, 7.727, 24.643], [3.682, 5.971, 22.69], [2.423, 9.478, 24.271], [3.679, 2.478, 22.696], [5.086, 4.22, 23.181], [9.984, 2.371, 19.23], [6.203, 5.969, 22.891], [0.818, 4.187, 19.239], [7.558, 7.933, 20.115], [4.78, 4.085, 20.975], [1.752, 5.182, 15.754], [10.28, 6.639, 16.67], [3.834, 7.921, 17.518], [0.811, 3.985, 15.751], [10.464, 6.81, 14.46], [8.806, 5.647, 13.056], [4.232, 2.206, 17.189], [9.293, 8.702, 16.699], [8.266, 5.792, 16.331], [10.121, 4.37, 14.76], [1.391, 2.676, 15.267], [4.639, 7.763, 12.122], [2.36, 9.492, 16.127], [7.849, 10.45, 17.862], [6.44, 7.344, 17.184], [0.2, 3.917, 17.143], [10.283, 5.565, 13.618], [10.094, 5.847, 18.931], [2.982, 1.353, 16.992], [7.092, 5.95, 17.22], [2.517, 8.698, 17.453], [9.232, 9.907, 17.574], [3.792, 5.708, 16.455], [2.356, 9.729, 18.648], [7.459, 5.783, 18.773], [1.388, 7.711, 17.514]]}, "structure_after_r2SCAN": {"cell_angstrom": [10.5, 10.5, 30.0], "elements": "O O O O Si O Si O O O O O Si O O Si Si Si O Si Si O O O Si O Si O O Si O O O Si O O O O O Si Si O O Si O O O O O Si Si O O O O O O Si Si O Si O O O Si Si O O Si O O Si O Hf Hf O O O O O O O O O O O O Hf O O Hf Hf O O O Hf Hf O O Hf O Hf Hf O Hf Hf Hf Hf O O Hf O Hf O O O O O O O O O O Hf O O O O Hf Hf Hf Hf O O O O Hf O Hf O O Hf O O O Dy O P O O P O O O O O O O O O P O O P P P Dy O O O", "tags": "01001111001000010100011011110001001000001110110010001011111100011010110121211222221112211222122211121112112111222212111121112122211212222221211111111111111111111111111111", "positions_angstrom": [[7.958, 3.794, 7.652], [6.262, 8.537, 9.972], [5.118, 6.359, 5.352], [9.864, 5.05, 6.102], [2.805, 9.865, 9.516], [0.672, 2.945, 9.662], [3.314, 3.877, 11.165], [6.137, 10.112, 11.955], [9.252, 0.925, 7.804], [0.346, 1.408, 5.671], [4.716, 3.161, 11.525], [6.62, 9.999, 7.666], [1.799, 3.466, 8.615], [5.679, 4.941, 7.441], [5.818, 0.955, 5.493], [1.28, 8.23, 11.524], [1.825, 1.175, 6.348], [5.956, 8.512, 11.618], [1.164, 7.209, 6.559], [4.845, 2.131, 6.044], [5.746, 4.946, 5.808], [6.497, 3.421, 9.666], [7.053, 2.235, 11.911], [1.703, 10.051, 6.354], [1.326, 1.884, 10.7], [3.432, 5.366, 11.727], [7.722, 6.195, 11.768], [6.612, 5.024, 11.597], [5.318, 7.782, 7.682], [0.31, 5.913, 7.133], [3.46, 8.271, 6.007], [2.234, 2.77, 11.707], [8.858, 8.914, 8.833], [5.643, 9.071, 8.615], [2.484, 9.138, 10.892], [2.117, 8.838, 8.433], [7.311, 4.863, 5.344], [4.976, 3.59, 5.292], [1.847, 2.175, 7.636], [2.095, 8.552, 6.834], [9.519, 7.434, 9.486], [0.125, 9.103, 12.221], [7.766, 0.558, 10.054], [9.296, 1.217, 6.174], [0.518, 5.288, 12.13], [3.11, 3.859, 9.498], [4.357, 10.012, 8.933], [9.771, 6.56, 8.159], [8.447, 6.615, 10.359], [6.4, 3.652, 8.125], [5.002, 7.804, 6.082], [8.697, 2.614, 5.598], [0.414, 7.633, 10.249], [8.28, 0.032, 5.625], [8.582, 0.199, 12.597], [0.407, 0.544, 13.93], [4.037, 6.407, 14.202], [8.407, 10.424, 8.77], [7.353, 0.667, 11.692], [2.102, 7.379, 12.581], [6.719, 10.214, 6.029], [3.318, 1.574, 5.77], [5.481, 2.404, 7.554], [0.14, 1.061, 11.36], [10.199, 0.098, 12.592], [8.514, 4.124, 6.156], [2.258, 0.86, 9.786], [6.064, 8.851, 5.404], [6.249, 3.489, 11.252], [7.121, 7.61, 12.273], [1.253, 4.799, 7.866], [3.572, 6.687, 12.723], [6.086, 2.675, 22.483], [0.723, 0.986, 19.088], [7.551, 2.672, 23.875], [10.278, 0.705, 16.77], [2.308, 5.53, 18.266], [0.833, 6.175, 22.486], [0.833, 9.679, 22.482], [0.836, 2.678, 22.492], [8.809, 9.688, 22.285], [3.597, 7.929, 24.241], [9.999, 0.842, 20.692], [3.969, 3.665, 16.074], [2.093, 4.422, 20.517], [6.403, 4.42, 24.305], [3.56, 9.689, 22.286], [3.38, 9.598, 20.167], [4.785, 1.151, 20.484], [3.595, 4.427, 24.252], [4.973, 7.923, 22.776], [7.555, 6.172, 23.874], [6.007, 4.907, 16.771], [1.158, 7.928, 24.294], [8.811, 2.676, 22.293], [4.967, 0.925, 22.775], [8.501, 2.734, 20.198], [7.437, 4.603, 20.407], [2.302, 7.954, 20.16], [10.217, 0.928, 22.777], [7.493, 0.779, 20.13], [5.698, 7.944, 18.695], [8.681, 9.608, 20.287], [6.408, 7.923, 24.301], [3.25, 2.674, 20.225], [1.364, 0.953, 15.565], [7.556, 9.676, 23.871], [6.054, 1.052, 18.696], [2.197, 0.812, 20.468], [4.79, 7.959, 20.587], [2.305, 6.175, 23.871], [6.082, 9.674, 22.486], [2.304, 2.676, 23.88], [8.843, 4.427, 24.248], [9.936, 4.479, 20.603], [1.151, 0.925, 24.304], [4.451, 2.783, 18.408], [5.004, 9.794, 18.733], [4.731, 6.152, 18.727], [7.071, 2.81, 18.712], [8.842, 0.924, 24.25], [9.844, 9.809, 18.593], [1.859, 2.595, 18.716], [8.796, 6.232, 20.06], [6.4, 0.925, 24.3], [5.488, 1.57, 16.662], [3.593, 0.928, 24.248], [1.155, 4.429, 24.306], [10.22, 7.928, 22.773], [5.987, 4.47, 19.021], [3.154, 6.158, 20.074], [10.219, 4.424, 22.78], [9.8, 7.917, 20.704], [8.81, 6.178, 22.289], [8.847, 7.929, 24.242], [3.563, 6.173, 22.289], [2.304, 9.68, 23.87], [3.56, 2.68, 22.294], [4.967, 4.421, 22.78], [9.896, 2.577, 18.847], [6.084, 6.171, 22.489], [0.736, 4.372, 18.871], [7.439, 8.179, 19.662], [4.686, 4.3, 20.576], [1.717, 5.424, 15.421], [10.211, 6.809, 16.309], [3.683, 8.13, 17.233], [0.875, 4.161, 15.412], [10.313, 6.892, 14.079], [8.654, 5.524, 12.873], [4.217, 2.398, 16.821], [9.227, 8.898, 16.306], [8.185, 5.992, 15.956], [10.177, 4.424, 14.391], [1.521, 2.884, 14.922], [4.58, 7.784, 11.936], [2.242, 9.648, 15.773], [7.79, 10.652, 17.462], [6.186, 7.395, 16.698], [0.218, 4.035, 16.77], [10.175, 5.618, 13.286], [9.976, 5.998, 18.5], [3.013, 1.478, 16.656], [6.986, 6.084, 16.818], [2.372, 8.901, 17.126], [9.172, 10.101, 17.189], [3.761, 5.884, 16.34], [2.235, 9.971, 18.283], [7.339, 6.048, 18.379], [1.226, 7.948, 17.233]]}, "notes_on_the_results": {"known_limit": "Where our DFT code holds a lanthanide's 4f shell in the core, it uses pslibrary's PAW files with an added f projector. That projector was set by agreement with VASP, so a repeat in VASP isn't wholly independent. "}, "run_times": ["melt and quench of 2 cells with the learned potential PET-MAD, 64 runs (170 atoms): 3,767 to 6,128 s each on 4 vCPUs (AMD EPYC).", "r²SCAN relaxation in our DFT code, 128 runs (170 atoms): 126 to 942 s each on 16 vCPUs (AMD EPYC, Intel Xeon).", "HSE06 single point in our DFT code, 4 runs (170 atoms): 458 to 932 s each on 16 vCPUs (AMD EPYC, Intel Xeon)."]}